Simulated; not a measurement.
{"series": "A molecule parts over two of the surface's atoms (the proton's relay: none; the surface: GaN(10-10), with one OH on each top Ga and one H on each top N; the atoms to which its halves are drawn: Ga and NH)", "what_changes": "the etchant", "about": "These values are gathered from the members' own records, and the series may have further members that aren't given here. A pair of members is compared in the methods that have both. The methods disagree on it if two put it in opposite orders, each by more than any stated margin, and it's otherwise too close to tell if one is within that margin. Signs are counted likewise. A percentage is null where the mean size is within the margin. Agreement between methods doesn't show that they're right.", "quantities": [{"quantity": "the reaction energy, in eV", "methods_and_checks": ["Plane-wave PAW DFT on slabs in VASP 6.6.1, with no zero-point terms. A learned potential proposed the structures, r²SCAN+rVV10 converged them, and any other method is a single point on those. This sort of step hasn't been checked against measurements. Where 17 saddles from the same search were set against experiments, mostly for small molecules on silicon and metals, r²SCAN+rVV10's energy from the gas was off by 0.38 eV on average (70% of their mean size), and too low in 16. These checks, and any counts of repeated searches, are from calculations in our DFT code, another code. The quickest 26 of 28 steps that were searched afresh in both codes had the same sort of outcome, though in one a search found only a part of the path. Their r²SCAN+rVV10 barriers and other energies differed by a mean 0.018 eV (under 2%), and by at most 0.05 eV but for two reaction energies (0.13 and 0.28 eV), whose searches probably found different products. The other 2 weren't compared. RPBE has no dispersion term, so can put a state that dispersion binds, as it does a large adsorbed molecule, far too high. The methods' agreement is therefore also counted without it."], "members": [{"member": "HBr", "note": "Other bonds changed too, so its value isn't this step's."}, {"member": "HCl", "note": "It ends as Cl (on 1 Ga) + *NH–H.", "r²SCAN+rVV10": 0.83, "HSE06-D3(BJ)": 0.88, "rev-vdW-DF2": 0.96, "RPBE": 1.69}, {"member": "HF", "note": "Its path ends as F (on 1 Ga) + *NH–H. ", "r²SCAN+rVV10": 0.64, "HSE06-D3(BJ)": 0.84, "rev-vdW-DF2": 0.8, "RPBE": 1.36}, {"member": "HI", "note": "It ends as I (on 1 Ga) + *NH–H.", "r²SCAN+rVV10": 0.84, "HSE06-D3(BJ)": 0.74, "rev-vdW-DF2": 0.93, "RPBE": 1.75}], "agreement": {"margin": 0.03, "all methods but RPBE": {"on_each_member's_sign": {"agree": 3, "disagree": 0}, "on_each_pair's_order": {"agree": 1, "disagree": 1, "too_close_to_tell": 1}}, "all methods": {"on_each_member's_sign": {"agree": 3, "disagree": 0}, "on_each_pair's_order": {"agree": 1, "disagree": 2}}, "HSE06-D3(BJ) against r²SCAN+rVV10": {"on_each_member's_sign": {"agree": 3, "disagree": 0}, "on_each_pair's_order": {"agree": 1, "disagree": 1, "too_close_to_tell": 1}, "mean_difference": 0.05, "mean_absolute_difference_as_percent_of_the_mean_size": 15.2, "mean_absolute_difference_in_changes_between_members_as_percent_of_their_mean_size": 150.0}, "rev-vdW-DF2 against r²SCAN+rVV10": {"on_each_member's_sign": {"agree": 3, "disagree": 0}, "on_each_pair's_order": {"agree": 2, "disagree": 0, "too_close_to_tell": 1}, "mean_difference": 0.127, "mean_absolute_difference_as_percent_of_the_mean_size": 16.5, "mean_absolute_difference_in_changes_between_members_as_percent_of_their_mean_size": 35.0}, "RPBE against r²SCAN+rVV10": {"on_each_member's_sign": {"agree": 3, "disagree": 0}, "on_each_pair's_order": {"agree": 2, "disagree": 0, "too_close_to_tell": 1}, "mean_difference": 0.83, "mean_absolute_difference_as_percent_of_the_mean_size": 107.8, "mean_absolute_difference_in_changes_between_members_as_percent_of_their_mean_size": 95.0}}}]}